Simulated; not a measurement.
{"formula": "FeF3", "space_group": "Pm-3m", "property": "effective masses", "method": {"name": "r²SCAN+U without spin–orbit coupling or phonons, as the bare bands' conductivity masses, averaged over each edge's carriers at 300 K", "program": "The DFT code and BoltzTraP2 26.3.1"}, "notes": ["The distance to the next band is the least at one k-point, among the states within 0.1 eV of the edge.", "The moments are held in their order, which a real crystal may have lost at 300 K. Another order, even of nearly the same energy, can halve or double a heavy mass.", "Values are capped at 50 mₑ. A heavier mass is only rough, and the interpolation's noise can make it far too light.", "These masses can depend strongly on the U, and with the same U two codes differed by a quarter in one of our tests. Real carriers in such a crystal may hop as small polarons, which are left out.", "The remaining notes are on the crystal's structure and ground state.", "In our tests on five chlorides and bromides, the gap in r²SCAN with a U was up to 1.5 eV too narrow. We have tested no fluoride, whose gap may be several eV too narrow.", "r²SCAN+U can choose the wrong magnetic order, or give one to a crystal that really has none."], "caution": "Some of these results are doubtful; see the notes after them.", "values": {"electron_mass_mₑ": "over 50", "electron_density_of_states_mass_mₑ": "over 50", "distance_to_the_next_conduction_band_of_its_spin_eV": 0.0, "hole_mass_mₑ": 1.4, "hole_density_of_states_mass_mₑ": 11, "effective_density_of_valence_states_at_300_K_per_cm3": 9.1e+20, "distance_to_the_next_valence_band_of_its_spin_eV": 0.0}, "structure": {"cell": {"a": 3.855}, "sites": [["Fe", "1a", 0, 0, 0], ["F", "3d", 0.5, 0, 0]], "relaxed_in": "r²SCAN+U (U = 2.5 eV on Fe)", "starting_structure": "a calculated one from the Materials Cloud three-dimensional crystals database, as copied in the data set Massive Atomic Diversity"}, "ground_state": {"method": "r²SCAN+U", "program": "dft", "energy_above_hull_meV_per_atom": 9, "magnetic_order": "antiferromagnetic"}, "notes_on_the_results": {"notes": ["Electrons: 56 mₑ in all directions. Their density-of-states mass, with all bands and valleys, is 64 mₑ. At the edge's own wavevector, the next band of its spin lies 0.05 eV higher. Among the states within 0.1 eV of the edge, that vertical distance falls to zero.", "Two bands of one spin meet at the valence top.", "The magnetic cell is twice as large as the crystal's primitive cell. That folds the bands, so the next band can be the same one, brought from another wavevector.", "The remaining notes are on the crystal's structure and ground state.", "The crystal lies 9 meV per atom above another structure of this formula, a measured one (COD 1000476) in space group R-3c."], "on_the_method": {"known_error": "We have no test on magnets or on bands as narrow as its electrons', whose masses depend strongly on the functional and the U, and whose real carriers often hop as small polarons."}}, "run_times": {"this_property": ["r²SCAN+U single point with band energies, 2 runs (8 atoms, 7×7×7 k-mesh, spin-polarised): 9 s (bands at 22 k-points) and 16 s (bands at 92 k-points) on 4 vCPUs.", "r²SCAN+U single point with band energies, 4 runs (8 atoms, 7×7×7 k-mesh, spin-polarised): from 8 s (bands at 129 k-points) to 14 s (bands at 320 k-points) on 16 vCPUs (AMD EPYC), summing to 44 s.", "BoltzTraP2, band interpolation and Boltzmann transport (8 atoms, 14 bands, 460 irreducible k-points): 32 s on 4 vCPUs (AMD EPYC).", "Together these used 16 vCPU-minutes."]}}